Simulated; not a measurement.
{"film": "amorphous In–Zn oxide (In:Zn = 1:5)", "defect": "none", "method": "Plane-wave PAW DFT in VASP 6.6.1, with the potentials In_d, Ga_d_GW, Zn, O and H, at 450 eV, in a periodic amorphous cell of about 72 metal atoms, made self-consistent at the one k-point (¼, ¼, ¼). Each run begins with a rough one in PBEsol, which in a charged cell gives a BRMIX warning, as it starts from neutral atoms. Every run is a single point at a structure that r²SCAN relaxed in our DFT code, in a cell that a learned potential had quenched. r²SCAN and LAK are meta-GGAs, and HSE06 is a screened hybrid. A quadrupole coupling, as NMR sees it, is C_Q = eQV_zz/h, where V_zz is the largest principal value in size of the electric field gradient at the nucleus, with the atoms at rest and no spin. η is that tensor's asymmetry, from 0 to 1, and near 1 the sign of C_Q means little. Q is 2.85783 for ²H, −25.58 for ¹⁷O, 772 for ¹¹⁵In, 107 for ⁷¹Ga and 122 for ⁶⁷Zn, in mb (Pyykkö, Mol. Phys. 116, 1328, 2018), the last good to 8%. The cores are frozen, so their polarisation is left out. Semicore r²SCAN frees the s and p shells under the metals' d shells, with their _sv_GW potentials at 520 eV. In, Ga and Zn count as bonded to O within 2.65, 2.35 and 2.5 Å, and to H within 2.45, 2.2 and 2.25, and H to O within 1.3.", "film's_making": "The film is modelled by 6 cubic, periodic and stoichiometric cells of 150 atoms, with no surface and no hydrogen of their own. A learned potential cooled each from a melt, at 30 K/ps from 1,900 to 700 K, at no pressure. Most compositions were cooled more slowly, but those like this one then tend to crystallise. 2 more of this film's cells were dropped for beginning to crystallise. r²SCAN relaxed the cells to zero pressure, though a cube keeps a shear stress of about 1 GPa, and aged them: it put a vacancy (neutral, and +2) or a proton at each O, or a hydride beside each metal atom, relaxed, undid that and relaxed again, and kept any form that was over 0.04 eV lower with no O–O or metal–metal bond. A wider search can still find lower ones. A sputtered or ALD film isn't made so, and its structure may differ.", "known_errors": "Against PySCF's r²SCAN with all electrons in 11 small molecules, the gradients at In, Ga and Zn were on average 10 to 12% too small with the usual potentials, and 2 to 4% with semicore ones, which free the next s and p shells. With either they were about 4% too small at O, and 3% too large at H. In four cells of amorphous InGaZnO₄, semicore potentials raised In's by 10%, Ga's by 9% and Zn's by 4%. No value here is corrected for that. In five defects' cells with the usual potentials, a cutoff of 600 eV or four k-points moved an element's in r²SCAN by under 1% on average. No larger cell was tried, and no second code has repeated a film.", "lab_check": "Against seven measured couplings of Zn, Ga and O in crystalline oxides and hydroxides, r²SCAN's median miss was 20%, which misses our bar of 15%, LAK's 20% and HSE06's 18%. r²SCAN's were 20 to 26% too small at three Ga, 43% at the one Zn, and up to 17% too large at three O. With semicore potentials, which we tried afterwards, its median miss was 18%. We found none at In or H, or in a film.", "series": "Quadrupole couplings: perfect cells of amorphous In–Zn oxide (In:Zn = 1:5)", "cell": {"name": "cell 5", "atoms": "In12 Zn60 O78", "side_Å": 12.18, "film's_density_g/cm³": 5.92}, "¹¹⁵In": {"columns": "the atom (and its neighbours), its shortest and longest bonds in Å, C_Q in MHz in r²SCAN, LAK, HSE06 and semicore r²SCAN, and η in r²SCAN", "rows": ["0 (5 O) 2.08 2.28 335 331 353 384 0.62", "1 (4 O) 2.05 2.11 -209 -209 -222 -227 0.29", "2 (5 O) 2.09 2.18 199 199 214 232 0.65", "3 (5 O) 2.08 2.24 -180 -177 -192 -197 0.53", "4 (6 O) 2.09 2.31 192 192 203 208 0.78", "5 (6 O) 2.12 2.44 -152 -152 -162 -170 0.50", "6 (6 O) 2.07 2.42 -294 -294 -311 -313 0.51", "7 (4 O) 1.98 2.14 -291 -288 -312 -315 0.91", "8 (6 O) 2.11 2.44 117 116 123 128 0.20", "9 (6 O) 2.08 2.36 189 187 197 208 0.16", "10 (6 O) 2.13 2.29 165 163 174 188 0.41", "11 (6 O) 2.08 2.52 -184 -182 -196 -198 0.38"], "mean_size_of_C_Q_MHz": {"all": {"r²SCAN": 209, "LAK": 208, "HSE06": 222, "semicore r²SCAN": 231}, "the 3 with 5 O": {"r²SCAN": 238, "LAK": 236, "HSE06": 253, "semicore r²SCAN": 271}, "the 7 with 6 O": {"r²SCAN": 185, "LAK": 184, "HSE06": 195, "semicore r²SCAN": 202}}}, "⁶⁷Zn": {"columns": "the atom (and its neighbours), its shortest and longest bonds in Å, C_Q in MHz in r²SCAN, LAK, HSE06 and semicore r²SCAN, and η in r²SCAN", "rows": ["12 (4 O) 1.98 2.03 21.4 21.8 21.6 22.5 0.57", "13 (4 O) 1.91 2.02 -15.6 -15.8 -16.2 -15.5 0.44", "14 (4 O) 1.90 2.20 -24.7 -25.1 -25.7 -26.1 0.98", "15 (4 O) 1.88 2.09 -24.7 -25.0 -25.6 -24.8 0.49", "16 (4 O) 1.92 2.00 -15.5 -15.8 -16.5 -16.1 0.53", "17 (4 O) 1.89 2.09 -21.6 -21.9 -22.7 -21.5 0.73", "18 (4 O) 1.93 2.14 31.0 31.6 31.3 31.8 0.66", "19 (4 O) 1.96 1.99 25.5 26.0 25.7 26.6 0.27", "20 (4 O) 1.94 2.03 10.5 10.6 10.8 10.5 0.37", "21 (4 O) 1.98 2.07 19.8 20.2 20.1 20.9 0.62", "22 (4 O) 1.91 2.05 28.4 29.0 29.0 29.2 0.67", "23 (5 O) 2.00 2.40 -11.2 -11.5 -11.6 -11.8 0.68", "24 (4 O) 1.98 2.13 11.8 12.1 12.0 12.5 0.40", "25 (4 O) 1.90 2.11 20.6 20.9 21.3 20.7 0.40", "26 (4 O) 1.99 2.11 34.0 34.8 34.2 36.5 0.32", "27 (4 O) 1.93 2.20 27.8 28.3 28.4 28.1 0.94", "28 (4 O) 1.96 2.07 16.4 16.8 16.9 16.8 0.82", "29 (4 O) 1.94 2.08 15.6 15.9 15.9 -16.9 0.97", "30 (4 O) 1.97 2.06 -7.6 -7.8 -7.8 -9.0 0.62", "31 (4 O) 1.92 2.09 25.7 26.3 26.4 25.6 0.56", "32 (4 O) 1.98 2.02 18.3 18.7 18.7 18.9 0.80", "33 (4 O) 1.96 2.03 7.2 7.4 7.4 -7.5 0.93", "34 (4 O) 1.98 2.02 -13.3 -13.6 -14.0 -13.9 0.37", "35 (5 O) 1.99 2.16 11.3 11.6 -11.5 12.1 0.98", "36 (4 O) 1.95 2.04 32.6 33.3 32.8 34.4 0.26", "37 (4 O) 1.96 2.05 -18.9 -19.4 -19.9 -20.2 0.24", "38 (4 O) 1.86 2.04 -26.2 -26.3 -27.4 -26.3 0.21", "39 (4 O) 1.91 2.06 16.1 16.6 16.6 16.3 0.21", "40 (5 O) 1.98 2.23 13.5 13.9 13.7 14.9 0.26", "41 (4 O) 1.90 2.07 24.8 25.2 25.2 25.0 0.12", "42 (4 O) 1.92 2.05 16.9 17.3 17.2 17.2 0.48", "43 (4 O) 1.92 2.06 -17.6 -17.9 -18.4 -17.5 0.40", "44 (4 O) 1.91 2.08 -16.4 -16.7 -17.0 -17.3 0.09", "45 (4 O) 1.95 2.07 25.6 26.1 25.9 26.7 0.53", "46 (4 O) 1.93 2.11 21.5 21.9 22.0 22.1 0.88", "47 (4 O) 1.94 2.07 14.7 15.0 15.1 14.2 0.69", "48 (4 O) 1.94 2.13 26.4 27.1 26.8 27.2 0.46", "49 (4 O) 1.95 2.06 17.8 18.2 18.1 19.0 0.56", "50 (4 O) 1.94 2.00 22.4 22.7 22.5 23.7 0.33", "51 (4 O) 1.93 2.06 -18.7 -19.0 -19.3 -19.4 0.19", "52 (4 O) 1.92 2.11 -23.5 -23.9 -24.7 -24.9 0.54", "53 (4 O) 1.92 2.02 -14.7 -14.9 -15.1 -15.9 0.88", "54 (5 O) 2.02 2.27 -14.6 -15.0 -15.1 -14.9 0.66", "55 (4 O) 1.95 2.03 18.7 19.1 19.1 19.5 0.76", "56 (5 O) 1.97 2.26 -18.1 -18.4 -18.8 -18.7 0.73", "57 (4 O) 1.93 2.01 -14.3 -14.5 -14.8 -15.1 0.12", "58 (4 O) 1.93 2.00 -16.3 -16.6 -17.0 -16.3 0.65", "59 (4 O) 1.96 2.01 -11.7 -12.0 -12.2 -12.8 0.93", "60 (5 O) 1.99 2.21 13.5 13.8 13.6 13.2 0.32", "61 (4 O) 1.92 2.04 23.1 23.6 23.4 24.2 0.14", "62 (5 O) 2.00 2.10 7.0 7.2 7.0 7.4 0.20", "63 (4 O) 1.95 2.00 15.2 15.5 15.4 15.7 0.46", "64 (4 O) 1.93 2.05 13.1 13.3 13.7 14.3 0.61", "65 (4 O) 1.92 2.00 12.3 12.5 12.6 12.9 0.69", "66 (4 O) 1.93 2.07 -19.5 -19.9 -20.4 -20.6 0.41", "67 (4 O) 1.94 2.15 -25.8 -26.3 -27.0 -27.1 0.48", "68 (4 O) 1.92 2.02 -17.8 -18.1 -18.6 -18.9 0.76", "69 (5 O) 2.03 2.28 17.9 18.4 18.0 19.2 0.39", "70 (4 O) 1.94 2.11 -18.9 -19.3 -19.7 -18.5 0.57", "71 (4 O) 1.93 2.04 28.6 29.1 28.9 30.2 0.45"], "mean_size_of_C_Q_MHz": {"all": {"r²SCAN": 18.9, "LAK": 19.3, "HSE06": 19.4, "semicore r²SCAN": 19.6}, "the 52 with 4 O": {"r²SCAN": 19.8, "LAK": 20.1, "HSE06": 20.3, "semicore r²SCAN": 20.5}, "the 8 with 5 O": {"r²SCAN": 13.4, "LAK": 13.7, "HSE06": 13.7, "semicore r²SCAN": 14.0}}}, "¹⁷O": {"columns": "the atom (and its neighbours), its shortest and longest bonds in Å, C_Q in MHz in r²SCAN, LAK, HSE06 and semicore r²SCAN, and η in r²SCAN", "rows": ["72 (InZn3) 1.95 2.13 -2.48 -2.33 -2.61 -2.46 0.78", "73 (Zn4) 1.94 2.06 -3.16 -3.04 -3.28 -3.14 0.35", "74 (Zn4) 1.90 1.97 1.54 1.50 1.58 1.53 0.54", "75 (InZn3) 1.96 2.16 2.24 2.07 2.38 2.23 0.47", "76 (Zn4) 1.93 2.07 2.61 2.40 2.70 2.60 0.48", "77 (Zn4) 1.92 2.01 1.95 1.91 2.00 1.94 0.17", "78 (InZn3) 1.94 2.24 -1.92 -1.78 -2.08 -1.92 0.46", "79 (In2Zn2) 2.00 2.23 -2.67 -2.50 -2.81 -2.66 0.69", "80 (InZn3) 1.96 2.12 1.96 1.85 2.05 1.97 0.87", "81 (Zn4) 1.95 2.05 -2.00 -1.91 -2.06 -1.98 0.34", "82 (Zn4) 1.86 2.06 -1.80 1.74 -1.89 -1.80 0.99", "83 (Zn4) 1.92 2.03 1.11 1.10 1.09 1.10 0.70", "84 (Zn4) 1.91 2.26 -2.07 -2.01 -2.12 -2.06 0.65", "85 (In2Zn2) 1.98 2.29 -2.86 -2.67 -3.01 -2.84 0.24", "86 (Zn4) 1.93 2.00 -1.75 -1.66 -1.80 -1.73 0.49", "87 (In2Zn2) 1.97 2.25 0.93 0.93 0.92 0.90 0.10", "88 (In2Zn2) 2.07 2.40 4.25 4.02 4.44 4.23 0.51", "89 (Zn4) 1.97 2.00 2.14 2.05 2.18 2.13 0.95", "90 (Zn4) 1.96 2.08 -2.17 -2.07 -2.23 -2.16 0.82", "91 (In2Zn2) 1.99 2.19 2.24 2.12 2.38 2.22 0.11", "92 (In3Zn) 1.96 2.44 2.69 2.50 2.83 2.67 0.44", "93 (Zn4) 1.88 1.99 -1.61 -1.59 -1.62 -1.59 0.59", "94 (Zn4) 1.91 2.14 2.86 2.69 2.98 2.86 0.67", "95 (Zn4) 1.93 2.09 -2.52 -2.45 -2.60 -2.51 0.46", "96 (In2Zn2) 1.90 2.18 -2.56 -2.46 -2.62 -2.54 0.45", "97 (In2Zn3) 2.03 2.42 -1.70 -1.61 -1.76 -1.69 0.72", "98 (Zn4) 1.94 2.03 -0.97 -0.99 -0.99 -0.96 0.55", "99 (Zn4) 1.99 2.20 2.63 2.51 2.73 2.59 0.26", "100 (Zn4) 1.93 1.99 -2.28 -2.19 -2.34 -2.26 0.23", "101 (In2Zn3) 2.04 2.52 -0.98 -0.97 -1.03 -0.97 0.72", "102 (Zn4) 1.92 2.02 1.53 1.47 1.57 1.53 0.20", "103 (Zn4) 1.96 2.04 -2.57 -2.46 -2.63 -2.55 0.97", "104 (In2Zn2) 1.98 2.21 1.83 1.69 1.97 1.82 0.85", "105 (In2Zn) 1.91 2.13 4.36 4.04 4.62 4.36 0.54", "106 (InZn3) 1.93 2.23 1.86 1.72 1.97 1.85 0.58", "107 (InZn3) 1.93 2.13 -0.79 -0.72 -0.83 -0.78 0.83", "108 (InZn3) 2.00 2.24 -3.91 -3.74 -4.13 -3.88 0.71", "109 (InZn3) 1.97 2.15 -2.10 -2.06 -2.06 -2.07 0.60", "110 (InZn3) 1.94 2.18 1.70 1.61 1.78 1.70 0.77", "111 (Zn4) 1.89 2.05 -1.88 -1.81 -1.93 -1.87 0.84", "112 (InZn3) 1.94 2.17 1.94 1.87 2.03 1.94 0.58", "113 (InZn3) 2.02 2.09 -2.97 -2.79 -3.16 -2.94 0.07", "114 (Zn4) 1.92 2.00 -1.57 -1.50 -1.63 -1.56 0.77", "115 (In2Zn2) 1.91 2.28 -1.63 -1.53 -1.64 -1.61 0.73", "116 (Zn4) 1.95 2.00 1.17 1.12 1.17 1.16 0.89", "117 (Zn4) 1.97 2.05 4.35 4.03 4.54 4.34 0.61", "118 (Zn4) 1.95 2.11 3.42 3.30 3.46 3.40 0.89", "119 (In2Zn2) 1.90 2.24 2.66 2.43 2.82 2.65 0.66", "120 (In2Zn2) 1.96 2.23 4.24 3.93 4.45 4.22 0.07", "121 (Zn4) 1.98 2.14 -3.44 -3.28 -3.59 -3.43 0.97", "122 (Zn4) 1.92 1.99 -1.41 -1.36 -1.45 -1.40 0.46", "123 (In2Zn2) 2.06 2.22 3.75 3.59 3.93 3.74 0.43", "124 (InZn3) 1.96 2.14 1.85 1.67 1.97 1.85 0.60", "125 (Zn4) 1.92 2.11 -2.35 -2.27 -2.38 -2.34 0.43", "126 (InZn3) 1.98 2.10 3.06 3.00 3.13 3.05 0.94", "127 (In2Zn) 1.94 2.17 3.81 3.53 4.02 3.79 0.26", "128 (InZn3) 1.93 2.15 -2.45 -2.33 -2.64 -2.44 0.44", "129 (Zn4) 1.96 2.08 -3.47 -3.39 -3.55 -3.44 0.05", "130 (Zn4) 1.93 2.04 -2.57 -2.50 -2.67 -2.55 0.95", "131 (InZn2) 1.93 1.98 -3.81 -3.50 -4.06 -3.81 0.69", "132 (In2Zn3) 2.05 2.44 -1.31 -1.26 -1.42 -1.31 0.28", "133 (Zn4) 1.95 2.06 -2.92 -2.85 -2.94 -2.89 0.74", "134 (InZn2) 1.94 2.15 2.31 2.24 2.40 2.31 0.82", "135 (Zn4) 1.92 2.18 5.09 4.77 5.30 5.07 0.27", "136 (InZn3) 1.94 2.24 -1.69 -1.63 -1.73 -1.68 0.81", "137 (Zn5) 2.02 2.16 2.28 2.16 2.34 2.26 0.54", "138 (Zn4) 1.96 2.03 2.45 2.32 2.53 2.43 0.57", "139 (InZn3) 1.92 2.08 1.54 1.46 1.62 1.54 0.36", "140 (Zn4) 1.96 2.04 -2.54 -2.47 -2.62 -2.53 0.63", "141 (In3Zn) 2.05 2.29 2.30 2.12 2.49 2.28 0.81", "142 (InZn2) 1.94 2.14 3.92 3.77 4.05 3.89 0.30", "143 (In2Zn3) 1.99 2.34 1.08 -1.05 1.19 1.10 0.98", "144 (Zn4) 1.95 2.07 0.93 0.86 0.99 0.94 0.57", "145 (InZn4) 2.02 2.28 -1.55 -1.52 -1.56 -1.54 0.92", "146 (InZn4) 2.01 2.31 2.44 2.37 2.44 2.41 0.79", "147 (In2Zn2) 2.00 2.21 2.25 2.08 2.42 2.26 0.41", "148 (Zn4) 1.94 2.03 -1.78 -1.68 -1.83 -1.78 0.43", "149 (In2Zn) 1.90 2.13 2.77 2.58 2.94 2.77 0.28"], "mean_size_of_C_Q_MHz": {"all": {"r²SCAN": 2.36, "LAK": 2.24, "HSE06": 2.46, "semicore r²SCAN": 2.35}, "the 6 with 3 metals": {"r²SCAN": 3.5, "LAK": 3.28, "HSE06": 3.68, "semicore r²SCAN": 3.49}, "the 65 with 4 metals": {"r²SCAN": 2.34, "LAK": 2.22, "HSE06": 2.43, "semicore r²SCAN": 2.32}, "the 7 with 5 metals": {"r²SCAN": 1.62, "LAK": 1.56, "HSE06": 1.68, "semicore r²SCAN": 1.61}}}, "run_times": ["r²SCAN ground state, with core levels and field gradients, in VASP (150 atoms): 380 s on 16 vCPUs (Intel Xeon).", "LAK ground state, with core levels and field gradients, in VASP (150 atoms): 424 s on 16 vCPUs (Intel Xeon).", "HSE06 ground state, with core levels and field gradients, in VASP (150 atoms): 1,440 s on 16 vCPUs (Intel Xeon).", "semicore r²SCAN ground state, with core levels and field gradients, in VASP (150 atoms): 1,374 s on 16 vCPUs (Intel Xeon)."]}